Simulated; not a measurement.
{"property": "core-level binding energies and their shifts (XPS)", "surface": "bare amorphous InGaZnO₄", "species": "GaCl3 (gallium trichloride), adsorbed whole. 1 of its Cl is bonded to 1 Zn of the surface; its Ga is bonded to 2 O of the surface; 1 of its Cl is bonded to 1 In of the surface.", "structure_from": "r²SCAN+rVV10 in our DFT code relaxed it, after a search with a learned potential. It's the lowest structure found in which the adsorbate stays whole, and its reactions, which may lead lower, weren't searched for. In that functional it lies at -3.21 eV from the clean slab and the free adsorbate.", "series": ["Core levels after adsorption of compounds of Ga on bare amorphous InGaZnO₄, changing the ligands", "Core levels after adsorption of the compounds MCl3 on bare amorphous InGaZnO₄, changing the central atom M"], "slab": "The slab was cut from a glass that the learned potential PET-MAD-S 1.6 quenched from the melt, and that r²SCAN+rVV10 relaxed to zero stress. Its lower part is held, and carries three split water molecules. That potential placed the water, and annealed the slab, and r²SCAN+rVV10 then chose among several forms. Here its cell has 51 O, 12 Zn, 12 In, 13 Ga, 6 H and 3 Cl in all, on 1.16 nm², which makes 0.86 of the added species per nm². This is one patch of 1.2 nm² of one glass, whose sites differ from each other and from other patches'.", "definition": "A binding energy is the energy that takes one electron out of that atom's core shell, with the other electrons relaxed and the nuclei held, as in the main line of an X-ray photoelectron spectrum (XPS). It counts from the clean face's vacuum level, with the substrate's own lines held where they are on the clean face, as spectra are aligned in practice. A measured spectrum counts from the sample's Fermi level, and so lies several eV lower, so it's the distances between the lines here, the substrate's included, that compare with one. A shift is this line less the other, so that a positive one is a higher binding energy. Its initial-state part is the change in the depth of the shell's Kohn–Sham level without a hole, and its final-state part is the rest, which is negative where the hole is better screened. Satellites, multiplets and vibrations are left out.", "method": "Plane-wave PAW DFT in VASP 6.6.1, in r²SCAN, HSE06 and PBEsol, all on that one structure, with a cutoff of 450 eV, real-space projectors, Gaussian smearing of 0.05 eV, the Γ point, and the Coulomb kernel cut off across the vacuum. The PAW files are O, Zn, In_d, Ga_d, H and Cl_GW. Each energy is the difference of two self-consistent total energies, with and without the hole (ΔSCF). The hole is spherical and has no spin, and the rest of the core is frozen. The runs have no spin. The electron leaves the slab. Our own classical correction turns the thin slab, with a hole in every cell, into a thick solid with one hole. It treats the hole as a charge in a layered dielectric (after Komsa and Pasquarello, Phys. Rev. Lett. 110, 095505, 2013), whose permittivity is the slab's own answer to a field in r²SCAN. With a hole the bands' fillings are held, with few or no empty bands, so VASP's warnings of too few bands and of their order are expected. The energy is minimised until a step gains under 3 meV, or for at most 16 steps (twice, if those still gain over 30), in PBEsol from the ground state's orbitals, and then in each other functional from the last one's. That aims at the state which grows out of the ground state, though where the hole pulls an empty level down, electrons can drift into it. Charges are Bader's, from critic2, and count the hole's own. They're only a rough guide to a shift, since a hole makes its atom's basin swell, and the border between two atoms of one element moves easily. So a species' gain of Bader electrons overstates what the hole draws from the slab, most of all where its atom is bonded to the surface. A bond here is a distance within about 0.4 Å of the sum of two covalent radii.", "scale": "The calculation gives only differences, so each functional is made to match one measured line of each element, which no shift depends on: Ga 2p3/2 at 1116.4 eV from the Fermi level in gallium (as given by the X-Ray Data Booklet), with HSE06 made to match r²SCAN on GaMe3 gas instead; Cl 2p3/2 at 207.39 eV in HCl gas (as given by Beach, 1985); Zn 2p3/2 at 1021.8 eV from the Fermi level in zinc (as given by the X-Ray Data Booklet), with HSE06 made to match r²SCAN on ZnMe2 gas instead; In 3d5/2 at 443.9 eV from the Fermi level in indium (as given by the X-Ray Data Booklet), with HSE06 made to match r²SCAN on InMe3 gas instead; O 1s at 539.9 eV in H2O gas (as given by Ozaki et al., 2016). ", "known_errors": "Our lab check was on OH, water and small molecules on oxides, half of them on TiO₂. r²SCAN missed 14 measured shifts between two lines of one element in one sample by 0.30 eV on average, or 11% of their mean size (HSE06 by 0.31 eV and PBEsol by 0.29 eV), and by 1.1 at most, and had the right sign in 14 of the 14 of 0.2 eV or more. It missed 4 distances between lines of unlike elements by 0.34 eV on average, or 0.16% (HSE06 by 0.26 eV and PBEsol by 0.53 eV), and by 0.5 at most. That met our own marks. It had no case like this one, with such a species on this sort of substrate, so these values' errors may be larger. The scale of Ga, Zn and In is set in a metallic crystal, and carries over to other materials less well. On such scales r²SCAN's binding energies of gases were off from measurements by -0.1 to +0.1 eV for Sn, -1.2 to -0.3 eV for Ti, -1.1 to -0.3 eV for Cr, +0.3 to +0.4 eV for Fe and +0.2 to +0.9 eV for Co (at most 0.3%), and no other element was tested. A distance between such a line and another element's has that error too, and shifts between like compounds should be surer. On the molecules by which we chose the PAW files, r²SCAN's shifts differed on average from those of all-electron PySCF, whose whole core relaxes, by 0.04 eV for Ga (2%; 4 molecules; 0.29 eV in the final-state part alone), 0.09 eV for Cl (3%; 7 molecules; 0.03 eV in the final-state part alone), 0.14 eV for Zn (6%; 3 molecules; 0.29 eV in the final-state part alone), 0.04 eV for In (2%; 3 molecules; 0.08 eV in the final-state part alone) and 0.03 eV for O (2%; 8 molecules; 0.05 eV in the final-state part alone). In tests on a few insulators and semiconductors, a line moved by 0.03 eV on average and 0.16 at most with the holes twice as far apart, at the same coverage (21 holes, in PBEsol); by 0.03 eV on average and 0.10 at most with a thicker slab (9 holes, in PBEsol); by 0.01 eV on average and 0.08 at most with a finer k-mesh (15 holes, in PBEsol); by 0.03 eV on average and 0.13 at most with a cutoff of 600 eV and exact projectors (9 holes, in r²SCAN). Between our thin slabs of one compound, the distance of the substrate's own lines from each other varies by up to about 0.4 eV (0.7 in SrTiO₃). No shift of a surface species from a free molecule was checked against measurements, and such a one also has the error of the face's vacuum level. The lines are for this coverage, and include the field of the species in the other cells. In three PBEsol tests outside metals, a quarter of the coverage moved a line by 0.14 to 0.37 eV, or 14 to 27% of the species' change to the vacuum level. A line also depends on its structure: bonds 0.02 Å shorter moved one molecule's Hf 4f by 0.22 eV.", "doubts_on_the_structure": ["It counts as whole, but has 1 Ga–Cl bond stretched by over 18%, and so has gone part of the way to a reaction."], "substrate": {"about": "Its own lines are of a hole on one atom near the clean slab's middle, which is only 5 Å under its outermost atoms, moved by their initial-state shifts to the mean of that element's atoms there.", "binding_energy_eV": {"In 3d5/2": {"r²SCAN": 450.38, "HSE06": 450.5, "PBEsol": 450.19}, "Ga 2p3/2": {"r²SCAN": 1123.01, "HSE06": 1123.15, "PBEsol": 1122.76}, "Zn 2p3/2": {"r²SCAN": 1027.16, "HSE06": 1027.3, "PBEsol": 1027.0}, "O 1s": {"r²SCAN": 536.04, "HSE06": 536.05, "PBEsol": 536.09}}, "standard_deviation_of_those_atoms'_levels_in_r²SCAN_eV": {"In": 0.25, "Ga": 0.2, "Zn": 0.23, "O": 0.27}, "electronic_permittivity_in_the_slab's_middle_in_r²SCAN": 4.2, "change_of_the_vacuum_level_from_the_clean_face's_in_r²SCAN_eV": 0.46}, "lines": [{"line": "Ga 2p3/2", "atom": "Ga1", "which_is": "Ga in GaCl3, bonded to 3 Cl, and to 2 O of the surface", "atoms_like_it_with_itself": 1, "bond_lengths_ang": {"Cl": [2.15, 2.34, 2.52], "surface O": [1.91, 1.97]}, "height_over_the_clean_face's_outermost_heavy_atom_ang": 0.1, "binding_energy_eV": {"r²SCAN": 1124.03, "HSE06": 1124.18, "PBEsol": 1123.74}, "shifts": [{"from": "the substrate's own line", "eV": {"r²SCAN": 1.01, "HSE06": 1.02, "PBEsol": 0.98}, "initial-state_part_in_r²SCAN_eV": 0.85, "final-state_part_in_r²SCAN_eV": 0.16}], "in_r²SCAN": {"bader_charge_without_and_with_the_hole_e": [1.75, 2.05], "species'_gain_of_bader_electrons_with_the_hole": 0.31, "correction_for_the_hole's_images_already_included_eV": 2.82}}, {"line": "Cl 2p3/2", "atom": "Cl2", "which_is": "Cl in GaCl3, bonded to Ga, and to Zn of the surface", "atoms_like_it_with_itself": 1, "bond_lengths_ang": {"Ga": [2.52], "surface Zn": [2.23]}, "height_over_the_clean_face's_outermost_heavy_atom_ang": 0.5, "binding_energy_eV": {"r²SCAN": 204.38, "HSE06": 204.4, "PBEsol": 204.35}, "in_r²SCAN": {"bader_charge_without_and_with_the_hole_e": [-0.6, 0.06], "species'_gain_of_bader_electrons_with_the_hole": 0.26, "correction_for_the_hole's_images_already_included_eV": 2.84}}, {"line": "Cl 2p3/2", "atom": "Cl3", "which_is": "Cl in GaCl3, bonded to Ga, and to In of the surface", "atoms_like_it_with_itself": 1, "bond_lengths_ang": {"Ga": [2.34], "surface In": [2.61]}, "height_over_the_clean_face's_outermost_heavy_atom_ang": 0.8, "binding_energy_eV": {"r²SCAN": 204.68, "HSE06": 204.73, "PBEsol": 204.65}, "in_r²SCAN": {"bader_charge_without_and_with_the_hole_e": [-0.58, 0.07], "species'_gain_of_bader_electrons_with_the_hole": 0.26, "correction_for_the_hole's_images_already_included_eV": 2.87}}, {"line": "Cl 2p3/2", "atom": "Cl4", "which_is": "Cl in GaCl3, bonded to Ga", "atoms_like_it_with_itself": 1, "bond_lengths_ang": {"Ga": [2.15]}, "height_over_the_clean_face's_outermost_heavy_atom_ang": 1.2, "binding_energy_eV": {"r²SCAN": 204.3, "HSE06": 204.32, "PBEsol": 204.27}, "in_r²SCAN": {"bader_charge_without_and_with_the_hole_e": [-0.57, 0.12], "species'_gain_of_bader_electrons_with_the_hole": 0.2, "correction_for_the_hole's_images_already_included_eV": 2.94}}, {"line": "Zn 2p3/2", "atom": "Zn5", "which_is": "surface Zn bonded to 3 O, and to Cl of the species", "atoms_like_it_with_itself": 1, "bond_lengths_ang": {"O": [1.91, 1.99, 2.04], "species Cl": [2.23]}, "height_over_the_clean_face's_outermost_heavy_atom_ang": -1.7, "binding_energy_eV": {"r²SCAN": 1027.57, "HSE06": 1027.7, "PBEsol": 1027.41}, "shifts": [{"from": "the substrate's own line", "eV": {"r²SCAN": 0.41, "HSE06": 0.41, "PBEsol": 0.41}, "initial-state_part_in_r²SCAN_eV": 0.39, "final-state_part_in_r²SCAN_eV": 0.02}], "in_r²SCAN": {"bader_charge_without_and_with_the_hole_e": [1.25, 1.83], "correction_for_the_hole's_images_already_included_eV": 2.63}}, {"line": "In 3d5/2", "atom": "In6", "which_is": "surface In bonded to 4 O, and to Cl of the species", "atoms_like_it_with_itself": 1, "bond_lengths_ang": {"O": [1.96, 2.08, 2.08, 2.39], "species Cl": [2.61]}, "height_over_the_clean_face's_outermost_heavy_atom_ang": -1.1, "binding_energy_eV": {"r²SCAN": 450.47, "HSE06": 450.55, "PBEsol": 450.32}, "shifts": [{"from": "the substrate's own line", "eV": {"r²SCAN": 0.09, "HSE06": 0.05, "PBEsol": 0.13}, "initial-state_part_in_r²SCAN_eV": -0.03, "final-state_part_in_r²SCAN_eV": 0.12}], "in_r²SCAN": {"bader_charge_without_and_with_the_hole_e": [1.84, 2.27], "correction_for_the_hole's_images_already_included_eV": 2.66}}, {"line": "O 1s", "atom": "O7", "which_is": "surface O bonded to Ga, Zn and In, and to Ga of the species", "atoms_like_it_with_itself": 1, "bond_lengths_ang": {"Ga": [1.91], "Zn": [2.04], "In": [2.38], "species Ga": [1.97]}, "height_over_the_clean_face's_outermost_heavy_atom_ang": -1.7, "binding_energy_eV": {"r²SCAN": 536.73, "HSE06": 536.74, "PBEsol": 536.77}, "shifts": [{"from": "the substrate's own line", "eV": {"r²SCAN": 0.69, "HSE06": 0.69, "PBEsol": 0.68}, "initial-state_part_in_r²SCAN_eV": 0.7, "final-state_part_in_r²SCAN_eV": -0.01}], "in_r²SCAN": {"bader_charge_without_and_with_the_hole_e": [-1.29, -0.81], "correction_for_the_hole's_images_already_included_eV": 2.63}}, {"line": "O 1s", "atom": "O8", "which_is": "surface O bonded to Ga and In, and to Ga of the species", "atoms_like_it_with_itself": 1, "bond_lengths_ang": {"Ga": [1.82], "In": [2.08], "species Ga": [1.91]}, "height_over_the_clean_face's_outermost_heavy_atom_ang": -0.3, "binding_energy_eV": {"r²SCAN": 536.37, "HSE06": 536.39, "PBEsol": 536.47}, "shifts": [{"from": "the substrate's own line", "eV": {"r²SCAN": 0.34, "HSE06": 0.35, "PBEsol": 0.38}, "initial-state_part_in_r²SCAN_eV": 0.07, "final-state_part_in_r²SCAN_eV": 0.27}], "in_r²SCAN": {"bader_charge_without_and_with_the_hole_e": [-1.25, -0.77], "correction_for_the_hole's_images_already_included_eV": 2.72}}], "agreement_of_the_functionals": {"shifts_whose_sign_they_agree_on": 4, "shifts_whose_sign_they_disagree_on": 0, "other_shifts_within_0.1_eV_of_zero_in_one_or_more": 1, "their_mean_span": "0.04 eV, or 7% of the shifts' mean size"}, "clean_face's_top_atoms'_binding_energies_in_r²SCAN_eV": ["Ga bonded to 4 O, 2.5 Å deep: 1122.68", "Ga bonded to 4 O, 1.2 Å deep: 1123.17", "Zn bonded to 3 O, 3.0 Å deep: 1027.48", "Zn bonded to 3 O, 1.9 Å deep: 1028.13", "O bonded to Ga and In, 0.0 Å deep: 535.19", "In bonded to 4 O, 1.1 Å deep: 450.23", "O bonded to 2 Ga and Zn, 3.1 Å deep: 536.43", "O bonded to Zn and 2 Ga, 0.9 Å deep: 537.14", "O bonded to Ga, Zn and In, 2.0 Å deep: 536.06", "O bonded to Ga, Zn and In, 2.1 Å deep: 536.50", "O bonded to 3 Ga, 2.8 Å deep: 535.98", "O bonded to 3 Ga, 1.5 Å deep: 537.15", "O bonded to 2 Ga, 0.4 Å deep: 535.70"], "structure": {"about": "In Å, with z along the outward normal. The atoms with lines are numbered, and the rest of the species and the slab's nearest atoms follow.", "cell_ang": [[10.829, 0.0, 0.0], [0.318, 10.751, 0.0], [0.0, 0.0, 23.0]], "atoms": ["Ga1 0.00 0.00 0.00", "Cl2 -0.72 -2.38 0.39", "Cl3 2.07 -0.86 0.67", "Cl4 -1.68 0.87 1.04", "Zn5 -1.09 -2.19 -1.80", "In6 2.78 0.80 -1.21", "O7 -0.65 -0.19 -1.84", "O8 1.03 1.57 -0.38", "Ga 0.66 2.92 -1.54", "Ga -1.84 1.21 -2.36", "O -2.92 -2.30 -2.34", "O 4.66 1.32 -1.06", "O 0.30 -3.32 -2.65", "O 2.10 -0.65 -2.53", "In 0.57 -0.18 -3.88", "O 2.04 2.53 -2.68", "O -1.06 1.16 -4.09", "O -1.22 2.84 -1.79", "Ga -3.39 -4.03 -1.97", "Ga 5.46 1.15 -2.64", "O -3.54 0.70 -2.55", "Ga -0.19 -3.70 -4.40", "O 0.38 4.67 -1.02", "O -2.04 -5.07 -2.93", "O -0.12 -1.90 -4.95", "Zn 2.31 -2.51 -2.46", "Zn 1.56 5.96 -1.57", "In -3.71 -1.01 -3.82", "O 5.08 -0.47 -3.56"]}, "run_times": ["the ground state of a slab in VASP, in PBEsol and then r²SCAN and then HSE06, with its answer to a field (97 atoms): 1,076 s on 16 vCPUs (AMD EPYC).", "a core hole of a slab in VASP, in PBEsol and then r²SCAN and then HSE06, 8 runs (97 atoms): 680 to 1,426 s each on 16 vCPUs (AMD EPYC, Intel Xeon)."]}